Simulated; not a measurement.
{"subject": "A step of wet etching: the Si–Ge bond of Si(GeH₃)(OH)₂–GeH₃, attacked in water by H₂F₃⁻, with 3 further water molecules", "context": "The cluster is a free molecule that stands for one site of SiGe, with no lattice to hold it. The etchant is met in concentrated HF. Clusters and etchants are crossed systematically, so this needn't be a workable etch, and one step's rate isn't a film's etch rate.", "cluster_smiles": "O[Si:1](O)([GeH3])[GeH3:2]", "etchant_smiles": "[F-:3].F.F", "numbered_atoms": "1 is the centre, 2 leaves it, and 3 or an atom like it attacks. Protons on N, O, S and halogens are free to move, so the names are of the starting forms.", "total_charge": -1, "method": {"search": "A learned potential (OrbMol-v2), with a correction for the solvent that we fitted to DFT, searched at random for the complexes, intermediates and saddles, with protons passing directly or by way of the other molecules. It kept only paths on which the named etchant breaks the named bond, though a water may bind the centre too, and which leave the cluster's other bonds whole. So an attack by another of the molecules, on another bond or on a capping group may be faster. Most of that search ran on a quicker network that we taught to copy the potential, which then refined the lowest. All structures are closed shells, so no path by way of radicals, or of the solid's own electrons and holes, was searched.", "structures_and_vibrations": "B3LYP-D4 in PySCF, in a C-PCM continuum of water with SMD's radii (but at least 2 Å for metals), then converged the lowest candidates, followed each saddle downhill to both its ends by relaxations in short steps, and gave the vibrations, by differences of its forces. Its basis is def2-SVP on H to F, and def2-TZVP on heavier atoms without the main groups' f functions, with diffuse functions on N, chalcogens and halogens. Every structure, vibration and energy here is from DFT or beyond. ", "energies": "Final energies are single points by PySCF, in the def2-TZVPD basis with density fitting, in SMD's continuum of water at 25 °C, with SMD18's radii for Br and I and at least 2 Å for each metal. Elements past Kr have def2's scalar-relativistic core potentials, and there is no other relativity, no spin–orbit coupling and no counterpoise correction. The second continuum is C-PCM, with 1.2 times the van der Waals radii (1.32 Å for H, and at least 2.4 Å for metals) and no surface tensions. The values in a vacuum are on the same structures. There most ions with two or more negative charges don't bind their last electrons, which only the basis holds in. CCSD(T) is a composite estimate of its basis limit in a vacuum, with ωB97M-V's solvation energy added: Hartree–Fock in quadruple zeta, MP2's correlation extrapolated from triple and quadruple zeta (both by PySCF), and Psi4's DLPNO-CCSD(T) less its local MP2 in triple zeta, with its normal cut-offs, but for a tight one on pairs and looser ones on triples. The bases are jun-cc-pV(n+d)Z for H, B to F and Al to Cl, cc-pwCVnZ for the d block, and aug-cc-pwCVnZ less its highest diffuse shell for the heavier p block, with core potentials from Cu on. The d block's outer cores and the heavier p block's d shells are correlated, and other cores are frozen. On 14 small reactions of ours, the local approximation was 0.014 eV (0.6% of their mean size) from canonical CCSD(T) on average, and at most 0.04 eV (3%), and bound every complex a little too weakly.", "charges_and_bond_orders": "Charges, Wiberg's bond orders (both in intrinsic atomic orbitals) and frontier levels are ωB97M-V's in SMD. Atoms are numbered by their lines in that point's own structure, and angles are in degrees.", "free_energies": "A free energy adds to each method's energy the zero-point and thermal terms of a rigid rotor and harmonic oscillator, with Grimme's free-rotor entropy for soft modes, at 1 mol/L. Each state is the lowest arrangement that was found for it, with no symmetry number or entropy of conformers, so values are for one bond. Changes of conformer and of hydrogen bonds, the moves of protons away from an intermediate's centre or within the reactants' and products' complexes, and a metal's uptake of water are all taken to be fast.", "barriers_and_rates": "The barrier is the largest rise in free energy along the path, from the separate reactants, their complex, or any intermediate that is reached before that rise's top. B3LYP-D4, with estimated thermal terms, judges which minima off the path are so reached. But where such a minimum seemed deep enough to raise the barrier, and its way in lay within about 30 kJ/mol of that top, ωB97M-V at 25 °C settles it for all methods. Every method's barrier is along the path that is lowest by ωB97M-V, which needn't be its own lowest. Rates are Eyring's, with no tunnelling or recrossing. The continuum is that of pure water at 25 °C at every temperature, which is a rough stand-in for a hot or concentrated bath, and its own entropy is counted in the energy. Bringing molecules together costs a gas's entropy here, so a barrier from the separate reactants probably grows too fast with temperature, by roughly 15 kJ/mol in 100 K, and these rates give no reliable activation energy."}, "known_errors": "These calculations missed their check against measurements, in every method. On 31 measured rates of molecules in water, ωB97M-V's barriers are 13 kJ/mol (17%) off on average, which is over a hundredfold in rate. It orders 49 of 53 clearly different pairs of molecules' rates rightly, but its differences are about as far off as the measured ones are large. Against 19 etch rates of Si, Ge and their compounds, each taken as one site's barrier, it's 27 kJ/mol (30%) off, and orders only 16 of 21 clear pairs rightly, so it doesn't predict selectivities. Its 22 activation energies are 30 kJ/mol (51%) too low on average. No molecule tested an oxidation, fluoride's attack on Si, or any bond of Si or Ge but Si–O, and nothing tested HfO₂, ZrO₂, a low-k film or any III–V compound but AlN. For bonds of Ge, ωB97M-V rightly makes SiGe slower than Si in TMAH, but with a barrier 40 kJ/mol (46%) too high. That of Ge in H₂O₂ is 57 (83%) too high, which wrongly makes it slower than Si there, though it really etches far faster. In our own tests, three new searches in place of the one, with an earlier and less thorough way of following them up, moved 102 barriers by 4 kJ/mol (6%) on average, 13 of them by over 10, and by at most 26. Converging and vibrating the structures again in a triple-zeta basis on every atom moved 21 smaller cases' barriers by 1.2 kJ/mol (1.4%) on average, and by at most 4. The forces leave out the grid's response. Adding it, on a finer grid, moved 34 structures' free energies by 0.3 kJ/mol on average (0.4% of a typical barrier), and by at most 3.", "separate_reactants": {"about": "The zero of every level is the cluster alone at 1 mol/L, and the etchant together with its waters at 1 mol/L, each in the continuum.", "cluster": {"centre": "Si2", "centre's_charge": 1.14, "centre's_neighbours": [{"atoms": "Si2–Ge5", "group": "GeH₃, which leaves", "length_ang": 2.399, "bond_order": 0.91, "charge": 0.15}, {"atoms": "Si2–O1", "group": "OH", "length_ang": 1.664, "bond_order": 0.75, "charge": -0.91, "hydrogen_bonds_accepted": 0, "angle_from_the_leaving_atom": 110}, {"atoms": "Si2–O3", "group": "OH", "length_ang": 1.664, "bond_order": 0.75, "charge": -0.91, "hydrogen_bonds_accepted": 0, "angle_from_the_leaving_atom": 110}, {"atoms": "Si2–Ge4", "group": "GeH₃", "length_ang": 2.386, "bond_order": 0.94, "charge": 0.19, "angle_from_the_leaving_atom": 115}], "highest_filled_eV": -9.09, "lowest_empty_eV": 0.843}, "etchant_with_its_waters": {"molecules": "HF₂⁻ + HF + 3 H₂O", "highest_filled_eV": -11.493}}, "mechanism": "associative: the centre takes a new group, and the bond breaks afterwards", "lowest_path_found": [{"point": "the reactants' complex", "molecules": "Ge₂SiH₈O₂ + HF₂⁻ + HF + 3 H₂O", "free_energy_at_25_C_kJ_per_mol": {"ωB97M-V": 13.5, "PBE0-D3(BJ)": 9.4, "r²SCAN-D4": 3.6, "LC-ωPBE-D3(BJ)": 16.2, "ωB97M-V in C-PCM": 16.5}, "energy_without_thermal_terms_by_ωB97M-V_kJ_per_mol": -54.1, "centre": "Si2", "centre's_charge": 1.11, "centre's_neighbours": [{"atoms": "Si2–Ge5", "group": "GeH₃, which leaves", "length_ang": 2.393, "bond_order": 0.93, "charge": 0.17}, {"atoms": "Si2–O1", "group": "OH", "length_ang": 1.667, "bond_order": 0.74, "charge": -0.89, "hydrogen_bonds_accepted": 1, "angle_from_the_leaving_atom": 109}, {"atoms": "Si2–O3", "group": "OH", "length_ang": 1.659, "bond_order": 0.76, "charge": -0.9, "hydrogen_bonds_accepted": 1, "angle_from_the_leaving_atom": 106}, {"atoms": "Si2–Ge4", "group": "GeH₃", "length_ang": 2.393, "bond_order": 0.93, "charge": 0.18, "angle_from_the_leaving_atom": 115}]}, {"point": "saddle 1", "what": "Between the two ends of its descents, Si2–F7 forms and H20 moves from F6 to O1.", "unstable_mode_per_cm": "84i", "that_mode_mostly_changes": ["Si2–F7"], "free_energy_at_25_C_kJ_per_mol": {"ωB97M-V": 43.7, "PBE0-D3(BJ)": 52.9, "r²SCAN-D4": 44.3, "LC-ωPBE-D3(BJ)": 51.7, "ωB97M-V in C-PCM": 47.8}, "energy_without_thermal_terms_by_ωB97M-V_kJ_per_mol": -17.4, "centre": "Si2", "centre's_charge": 1.13, "centre's_neighbours": [{"atoms": "Si2–Ge5", "group": "GeH₃, which leaves", "length_ang": 2.388, "bond_order": 0.92, "charge": 0.18}, {"atoms": "Si2–O1", "group": "OH", "length_ang": 1.724, "bond_order": 0.62, "charge": -0.83, "hydrogen_bonds_accepted": 1, "angle_from_the_leaving_atom": 102}, {"atoms": "Si2–O3", "group": "OH", "length_ang": 1.68, "bond_order": 0.7, "charge": -0.88, "hydrogen_bonds_accepted": 1, "angle_from_the_leaving_atom": 115}, {"atoms": "Si2–Ge4", "group": "GeH₃", "length_ang": 2.386, "bond_order": 0.93, "charge": 0.18, "angle_from_the_leaving_atom": 120}, {"atoms": "Si2–F7", "group": "F", "length_ang": 2.274, "bond_order": 0.17, "charge": -0.65, "hydrogen_bonds_accepted": 1, "angle_from_the_leaving_atom": 80}], "other_changing_bonds": [{"atoms": "O1–H20", "length_ang": 1.319, "bond_order": 0.32}, {"atoms": "F6–H20", "length_ang": 1.06, "bond_order": 0.49}]}, {"point": "intermediate 1", "what": "an adduct", "molecules": "Ge₂SiH₉O₂F + HF₂⁻ + 3 H₂O", "free_energy_at_25_C_kJ_per_mol": {"ωB97M-V": 19.2, "PBE0-D3(BJ)": 30.3, "r²SCAN-D4": 19.4, "LC-ωPBE-D3(BJ)": 29.8, "ωB97M-V in C-PCM": 26.7}, "energy_without_thermal_terms_by_ωB97M-V_kJ_per_mol": -59.6, "centre": "Si2", "centre's_charge": 1.17, "centre's_neighbours": [{"atoms": "Si2–Ge5", "group": "GeH₃, which leaves", "length_ang": 2.395, "bond_order": 0.91, "charge": 0.16}, {"atoms": "Si2–O1", "group": "OH₂", "length_ang": 1.996, "bond_order": 0.36, "charge": -0.73, "hydrogen_bonds_accepted": 0, "angle_from_the_leaving_atom": 88}, {"atoms": "Si2–O3", "group": "OH", "length_ang": 1.699, "bond_order": 0.68, "charge": -0.85, "hydrogen_bonds_accepted": 2, "angle_from_the_leaving_atom": 118}, {"atoms": "Si2–Ge4", "group": "GeH₃", "length_ang": 2.401, "bond_order": 0.91, "charge": 0.16, "angle_from_the_leaving_atom": 122}, {"atoms": "Si2–F7", "group": "F", "length_ang": 1.731, "bond_order": 0.47, "charge": -0.65, "hydrogen_bonds_accepted": 0, "angle_from_the_leaving_atom": 93}]}, {"point": "saddle 2", "what": "Between the two ends of its descents, H25 moves from O1 to O10 and H26 moves from F6 to F8.", "unstable_mode_per_cm": "558i", "that_mode_mostly_changes": ["O10–H25", "O1–H25"], "free_energy_at_25_C_kJ_per_mol": {"ωB97M-V": 37.0, "PBE0-D3(BJ)": 38.7, "r²SCAN-D4": 27.1, "LC-ωPBE-D3(BJ)": 42.4, "ωB97M-V in C-PCM": 37.3}, "energy_without_thermal_terms_by_ωB97M-V_kJ_per_mol": -23.9, "centre": "Si2", "centre's_charge": 1.23, "centre's_neighbours": [{"atoms": "Si2–Ge5", "group": "GeH₃, which leaves", "length_ang": 2.402, "bond_order": 0.89, "charge": 0.13}, {"atoms": "Si2–O1", "group": "OH₂", "length_ang": 1.74, "bond_order": 0.59, "charge": -0.77, "hydrogen_bonds_accepted": 0, "angle_from_the_leaving_atom": 118}, {"atoms": "Si2–O3", "group": "OH", "length_ang": 1.772, "bond_order": 0.56, "charge": -0.9, "hydrogen_bonds_accepted": 1, "angle_from_the_leaving_atom": 91}, {"atoms": "Si2–Ge4", "group": "GeH₃", "length_ang": 2.406, "bond_order": 0.89, "charge": 0.13, "angle_from_the_leaving_atom": 125}, {"atoms": "Si2–F7", "group": "F", "length_ang": 1.773, "bond_order": 0.43, "charge": -0.67, "hydrogen_bonds_accepted": 0, "angle_from_the_leaving_atom": 87}], "other_changing_bonds": [{"atoms": "O1–H25", "length_ang": 1.178, "bond_order": 0.44}, {"atoms": "F6–H26", "length_ang": 1.173, "bond_order": 0.38}, {"atoms": "F8–H26", "length_ang": 1.112, "bond_order": 0.44}, {"atoms": "O10–H25", "length_ang": 1.241, "bond_order": 0.39}]}, {"point": "intermediate 2", "what": "an adduct", "molecules": "Ge₂SiH₈O₂F⁻ + 2 HF + 3 H₂O", "free_energy_at_25_C_kJ_per_mol": {"ωB97M-V": 31.7, "PBE0-D3(BJ)": 39.8, "r²SCAN-D4": 29.7, "LC-ωPBE-D3(BJ)": 40.1, "ωB97M-V in C-PCM": 33.6}, "energy_without_thermal_terms_by_ωB97M-V_kJ_per_mol": -41.0, "centre": "Si2", "centre's_charge": 1.19, "centre's_neighbours": [{"atoms": "Si2–Ge5", "group": "GeH₃, which leaves", "length_ang": 2.407, "bond_order": 0.89, "charge": 0.12}, {"atoms": "Si2–O1", "group": "OH", "length_ang": 1.707, "bond_order": 0.67, "charge": -0.86, "hydrogen_bonds_accepted": 1, "angle_from_the_leaving_atom": 121}, {"atoms": "Si2–O3", "group": "OH", "length_ang": 1.799, "bond_order": 0.53, "charge": -0.85, "hydrogen_bonds_accepted": 1, "angle_from_the_leaving_atom": 92}, {"atoms": "Si2–Ge4", "group": "GeH₃", "length_ang": 2.399, "bond_order": 0.9, "charge": 0.15, "angle_from_the_leaving_atom": 120}, {"atoms": "Si2–F8", "group": "F", "length_ang": 1.829, "bond_order": 0.39, "charge": -0.64, "hydrogen_bonds_accepted": 1, "angle_from_the_leaving_atom": 89}]}, {"point": "saddle 3", "what": "Between the two ends of its descents, Si2–Ge5 breaks.", "unstable_mode_per_cm": "35i", "that_mode_mostly_changes": ["Si2–Ge5"], "free_energy_at_25_C_kJ_per_mol": {"ωB97M-V": 34.0, "PBE0-D3(BJ)": 39.5, "r²SCAN-D4": 27.5, "LC-ωPBE-D3(BJ)": 58.7, "ωB97M-V in C-PCM": 34.1}, "energy_without_thermal_terms_by_ωB97M-V_kJ_per_mol": -29.6, "centre": "Si2", "centre's_charge": 1.52, "centre's_neighbours": [{"atoms": "Si2–Ge5", "group": "GeH₃, which leaves", "length_ang": 3.208, "bond_order": 0.24, "charge": -0.34}, {"atoms": "Si2–O1", "group": "OH", "length_ang": 1.665, "bond_order": 0.71, "charge": -0.86, "hydrogen_bonds_accepted": 1, "angle_from_the_leaving_atom": 82}, {"atoms": "Si2–O3", "group": "OH", "length_ang": 1.665, "bond_order": 0.71, "charge": -0.87, "hydrogen_bonds_accepted": 1, "angle_from_the_leaving_atom": 82}, {"atoms": "Si2–Ge4", "group": "GeH₃", "length_ang": 2.375, "bond_order": 0.91, "charge": 0.17, "angle_from_the_leaving_atom": 81}, {"atoms": "Si2–F8", "group": "F", "length_ang": 1.647, "bond_order": 0.56, "charge": -0.61, "hydrogen_bonds_accepted": 0, "angle_from_the_leaving_atom": 176}], "other_imaginary_modes_counted_as_real_per_cm": ["56i"]}, {"point": "intermediate 3", "what": "an intermediate with the bond broken and a new group on the centre", "molecules": "GeSiH₅O₂F + GeH₃⁻ + 2 HF + 3 H₂O", "free_energy_at_25_C_kJ_per_mol": {"ωB97M-V": 19.4, "PBE0-D3(BJ)": 21.4, "r²SCAN-D4": 10.2, "LC-ωPBE-D3(BJ)": 45.5, "ωB97M-V in C-PCM": 27.6}, "energy_without_thermal_terms_by_ωB97M-V_kJ_per_mol": -41.8, "centre": "Si2", "centre's_charge": 1.61, "centre's_neighbours": [{"atoms": "Si2–Ge5", "group": "GeH₃, which leaves", "length_ang": 4.27, "bond_order": 0, "charge": -0.33}, {"atoms": "Si2–O1", "group": "OH", "length_ang": 1.64, "bond_order": 0.76, "charge": -0.89, "hydrogen_bonds_accepted": 1, "angle_from_the_leaving_atom": 82}, {"atoms": "Si2–O3", "group": "OH", "length_ang": 1.629, "bond_order": 0.79, "charge": -0.93, "hydrogen_bonds_accepted": 0, "angle_from_the_leaving_atom": 45}, {"atoms": "Si2–Ge4", "group": "GeH₃", "length_ang": 2.38, "bond_order": 0.91, "charge": 0.15, "angle_from_the_leaving_atom": 100}, {"atoms": "Si2–F6", "group": "F", "length_ang": 1.627, "bond_order": 0.6, "charge": -0.59, "hydrogen_bonds_accepted": 0, "angle_from_the_leaving_atom": 145}]}, {"point": "saddle 4", "what": "Between the two ends of its descents, H12 moves from O1 to Ge5, H20 moves from F7 to O9, H21 moves from F6 to O10, H22 moves from O9 to O1 and H24 moves from O10 to F7.", "unstable_mode_per_cm": "1238i", "that_mode_mostly_changes": ["O1–H12", "Ge5–H12"], "free_energy_at_25_C_kJ_per_mol": {"ωB97M-V": 26.9, "PBE0-D3(BJ)": 28.2, "r²SCAN-D4": 7.6, "LC-ωPBE-D3(BJ)": 46.5, "ωB97M-V in C-PCM": 26.3}, "energy_without_thermal_terms_by_ωB97M-V_kJ_per_mol": -23.4, "centre": "Si2", "centre's_charge": 1.59, "centre's_neighbours": [{"atoms": "Si2–Ge5", "group": "GeH₃, which leaves", "length_ang": 4.121, "bond_order": 0, "charge": -0.14}, {"atoms": "Si2–O1", "group": "OH", "length_ang": 1.611, "bond_order": 0.86, "charge": -0.97, "hydrogen_bonds_accepted": 1, "angle_from_the_leaving_atom": 41}, {"atoms": "Si2–O3", "group": "OH", "length_ang": 1.648, "bond_order": 0.75, "charge": -0.9, "hydrogen_bonds_accepted": 1, "angle_from_the_leaving_atom": 139}, {"atoms": "Si2–Ge4", "group": "GeH₃", "length_ang": 2.379, "bond_order": 0.9, "charge": 0.12, "angle_from_the_leaving_atom": 75}, {"atoms": "Si2–F8", "group": "F", "length_ang": 1.637, "bond_order": 0.59, "charge": -0.6, "hydrogen_bonds_accepted": 0, "angle_from_the_leaving_atom": 112}], "other_changing_bonds": [{"atoms": "O1–H12", "length_ang": 1.233, "bond_order": 0.39}, {"atoms": "Ge5–H12", "length_ang": 1.864, "bond_order": 0.53}, {"atoms": "F6–H21", "length_ang": 1.037, "bond_order": 0.53}, {"atoms": "F7–H20", "length_ang": 1.073, "bond_order": 0.48}, {"atoms": "O9–H20", "length_ang": 1.3, "bond_order": 0.35}, {"atoms": "O10–H21", "length_ang": 1.368, "bond_order": 0.29}]}, {"point": "the products' complex", "molecules": "GeSiH₅O₂F + HF₂⁻ + GeH₄ + 3 H₂O", "free_energy_at_25_C_kJ_per_mol": {"ωB97M-V": -100.3, "PBE0-D3(BJ)": -80.5, "r²SCAN-D4": -98.0, "LC-ωPBE-D3(BJ)": -84.6, "ωB97M-V in C-PCM": -90.9}, "energy_without_thermal_terms_by_ωB97M-V_kJ_per_mol": -161.5, "centre": "Si2", "centre's_charge": 1.63, "centre's_neighbours": [{"atoms": "Si2–Ge5", "group": "GeH₄, which leaves", "length_ang": 4.268, "bond_order": 0, "charge": 0.38}, {"atoms": "Si2–O1", "group": "OH", "length_ang": 1.627, "bond_order": 0.78, "charge": -0.94, "hydrogen_bonds_accepted": 0}, {"atoms": "Si2–O3", "group": "OH", "length_ang": 1.624, "bond_order": 0.79, "charge": -0.94, "hydrogen_bonds_accepted": 0}, {"atoms": "Si2–Ge4", "group": "GeH₃", "length_ang": 2.383, "bond_order": 0.89, "charge": 0.13}, {"atoms": "Si2–F8", "group": "F", "length_ang": 1.626, "bond_order": 0.6, "charge": -0.59, "hydrogen_bonds_accepted": 0}]}], "barrier": {"at_25_C_kJ_per_mol": {"ωB97M-V": 43.7, "PBE0-D3(BJ)": 52.9, "r²SCAN-D4": 44.3, "LC-ωPBE-D3(BJ)": 58.7, "ωB97M-V in C-PCM": 47.8}, "range_over_the_methods_kJ_per_mol": 15.0, "that_range_as_percent_of_ωB97M-V's_barrier": 34, "by_ωB97M-V_it_runs": "from the separate reactants to saddle 1", "its_parts_by_ωB97M-V_kJ_per_mol": {"energy_in_a_vacuum": -64.7, "the_continuum": 47.3, "zero_point_energy": 7.7, "thermal_enthalpy": 1.7, "minus_T_times_entropy": 51.6}, "the_same_rise_by_the_structures'_B3LYP-D4_kJ_per_mol": 52.3}, "rates": [{"celsius": 25, "barrier_by_ωB97M-V_kJ_per_mol": 43.7, "log10_of_the_rate_per_second_with_1_mol_per_L_of_etchant": {"ωB97M-V": 5.1, "PBE0-D3(BJ)": 3.5, "r²SCAN-D4": 5.0, "LC-ωPBE-D3(BJ)": 2.5, "ωB97M-V in C-PCM": 4.4}, "log10_of_the_dilute_rate_constant_from_the_separate_reactants_by_ωB97M-V_L_per_mol_s": 5.1}, {"celsius": 80, "barrier_by_ωB97M-V_kJ_per_mol": 53.6, "log10_of_the_rate_per_second_with_1_mol_per_L_of_etchant": {"ωB97M-V": 4.9, "PBE0-D3(BJ)": 3.6, "r²SCAN-D4": 4.8, "LC-ωPBE-D3(BJ)": 2.5, "ωB97M-V in C-PCM": 4.3}}], "net_reaction": {"about": "That bond's reaction with the neutral reagent, between separate molecules in the continuum with no explicit water, each at 1 mol/L but for water, which is pure. Against eight measured equilibria, ωB97M-V's net reactions are 28 kJ/mol (109%) too favourable for the four in which HF replaces a borate's OH, and 6 (47%) off on average for the rest. Against the NBS tables (Wagman et al., J. Phys. Chem. Ref. Data 11, Suppl. 2, 1982), ωB97M-V in SMD hydrates a lone HF 14 kJ/mol (43%) too weakly, and a water 4 kJ/mol (16%) too strongly, which by itself makes the side with HF too high.", "smiles": "F + O[Si](O)([GeH3])[GeH3] >> O[Si](O)(F)[GeH3] + [GeH4]", "free_energy_at_25_C_kJ_per_mol": {"ωB97M-V": -146.1, "PBE0-D3(BJ)": -128.3, "r²SCAN-D4": -145.7, "LC-ωPBE-D3(BJ)": -135.7, "CCSD(T)": -141.7, "ωB97M-V in C-PCM": -146.4}, "energy_without_thermal_terms_by_ωB97M-V_kJ_per_mol": -138.9}, "other_saddles_or_held_points": {"about": "These are the structures' own B3LYP-D4 energies, with no thermal terms, above the reactants' complex. None is on the paths above.", "list": [{"between": ["the reactants' complex", "intermediate 2"], "is_a_saddle": true, "energy_kJ_per_mol": 47.4, "changing_bonds_ang": ["Si–F 2.22"]}]}, "starts_in_the_search": 9036, "series": ["Si–GeH₃, with OH or GeH₃ on the centre, in which what changes is the number of GeH₃ groups on the centre", "Si(GeH₃)–GeH₃, with H or OH on the centre, in which what changes is the number of OH groups on the centre", "Si(GeH₃)–GeH₃, with OH or F on the centre, in which what changes is the number of F groups on the centre", "M(OH)₂ with two M′H₃ groups, one of which leaves, in which what changes is the elements M and M′", "Si(GeH₃)(OH)₂–GeH₃ with each etchant"], "structures_ang": {"the separate cluster": ["O -1.335 -1.035 1.150", "Si -0.541 0.064 0.185", "O -1.574 1.255 -0.349", "Ge 1.015 1.164 1.622", "Ge 0.428 -1.064 -1.697", "H -1.884 -1.717 0.731", "H -2.167 1.060 -1.092", "H 0.290 1.842 2.804", "H 2.030 0.153 2.190", "H 1.793 2.245 0.845", "H 1.190 -0.071 -2.600", "H 1.421 -2.152 -1.238", "H -0.665 -1.744 -2.552"], "the reactants' complex": ["O 0.634 -1.178 0.113", "Si 1.117 0.365 -0.293", "O -0.108 1.449 -0.011", "Ge 1.673 0.274 -2.618", "Ge 2.913 1.033 1.141", "F -2.503 -0.280 -2.682", "F -3.268 -1.176 1.120", "F -1.812 1.761 -1.928", "O -1.892 -1.889 -0.698", "O -1.563 0.656 2.298", "O 0.257 -1.341 2.762", "H -0.957 -1.674 -0.456", "H -0.786 1.587 -0.732", "H 1.890 1.691 -3.187", "H 2.979 -0.524 -2.823", "H 0.562 -0.413 -3.438", "H 3.477 2.406 0.718", "H 4.069 0.011 1.091", "H 2.441 1.145 2.608", "H 0.543 -1.345 1.095", "H -2.168 0.733 -2.324", "H -2.669 -1.492 0.319", "H -2.107 -1.317 -1.482", "H -2.251 0.070 1.918", "H -1.106 1.030 1.512", "H 1.032 -0.988 3.227", "H -0.396 -0.595 2.747"], "saddle 1": ["O -0.485 0.405 -0.821", "Si 0.887 -0.192 0.035", "O 0.074 -0.807 1.371", "Ge 2.072 1.849 0.383", "Ge 1.750 -1.833 -1.470", "F -1.901 2.174 -0.104", "F 2.634 -0.966 1.268", "F 4.935 -0.944 0.835", "O -2.385 -1.223 -1.696", "O -1.866 0.917 2.482", "O -4.157 0.632 -0.695", "H -1.134 -0.272 -1.181", "H 0.690 -1.197 2.013", "H 1.346 3.072 -0.226", "H 2.259 2.125 1.891", "H 3.476 1.786 -0.254", "H 0.892 -1.971 -2.752", "H 1.810 -3.224 -0.802", "H 3.183 -1.472 -1.916", "H -1.236 1.415 -0.427", "H -4.585 0.375 0.136", "H -3.120 -0.671 -1.330", "H -2.414 -2.053 -1.196", "H -1.998 1.487 1.704", "H -1.198 0.268 2.171", "H 3.931 -0.947 1.012", "H -3.461 1.268 -0.431"], "intermediate 1": ["O -0.877 0.241 -0.519", "Si 0.109 1.073 1.004", "O 1.197 -0.225 0.871", "Ge -1.864 0.806 2.345", "Ge 0.463 3.002 -0.371", "F 0.326 -0.323 -2.732", "F 0.979 1.758 2.334", "F 0.607 -2.620 -2.680", "O -1.987 -2.098 0.093", "O 2.727 0.194 -1.545", "O 0.628 -2.844 0.085", "H -0.388 0.067 -1.379", "H 1.862 -0.227 1.578", "H -2.077 2.047 3.241", "H -1.709 -0.406 3.296", "H -3.167 0.588 1.543", "H -0.513 4.128 0.051", "H 1.891 3.565 -0.182", "H 0.247 2.766 -1.882", "H 0.707 -2.847 -0.891", "H 2.374 0.025 -0.650", "H -1.096 -2.524 0.186", "H -1.359 -0.611 -0.299", "H 1.932 0.072 -2.105", "H 0.886 -1.933 0.350", "H 0.470 -1.580 -2.728", "H -2.370 -2.096 0.984"], "saddle 2": ["O -0.682 0.577 -0.052", "Si -0.009 -0.136 1.385", "O -0.720 -1.709 0.983", "Ge -1.277 0.149 3.410", "Ge 2.209 -1.050 1.264", "F -0.063 0.689 -4.011", "F 0.747 1.434 1.713", "F 0.482 2.809 -3.354", "O -0.060 -2.922 -1.317", "O -1.176 -0.619 -2.095", "O -0.156 3.050 -0.781", "H -0.449 1.533 -0.274", "H -1.689 -1.751 1.026", "H -1.822 1.590 3.587", "H -0.408 -0.121 4.666", "H -2.499 -0.800 3.533", "H 2.303 -2.562 0.941", "H 3.053 -0.321 0.185", "H 2.984 -0.845 2.592", "H 0.115 3.006 -1.732", "H -0.726 -1.504 -1.989", "H 0.907 -2.951 -1.391", "H -0.238 -2.560 -0.406", "H -0.730 -0.139 -2.853", "H -0.934 -0.012 -1.040", "H 0.221 1.779 -3.682", "H 0.621 3.386 -0.308"], "intermediate 2": ["O 0.195 1.365 -0.590", "Si 0.268 -0.294 -0.984", "O -1.485 -0.299 -1.389", "Ge 0.914 -0.931 -3.205", "Ge -0.013 -1.989 0.701", "F -2.350 1.010 -3.218", "F -3.215 0.416 0.753", "F 2.053 -0.242 -0.589", "O -1.443 1.833 1.502", "O 2.601 0.601 1.943", "O 0.203 0.675 3.296", "H -0.844 1.789 0.711", "H -2.101 -0.145 -0.644", "H 1.816 -2.191 -3.177", "H -0.249 -1.250 -4.175", "H 1.763 0.176 -3.880", "H -1.289 -1.811 1.561", "H 1.170 -2.134 1.688", "H -0.167 -3.375 0.020", "H 1.059 1.740 -0.360", "H -1.974 0.454 -2.442", "H -2.463 1.036 1.132", "H -0.905 1.399 2.221", "H 2.463 0.295 1.019", "H 2.978 1.490 1.859", "H 1.065 0.632 2.810", "H -0.050 -0.251 3.435"], "saddle 3": ["O -1.109 0.755 0.657", "Si 0.553 0.788 0.754", "O 1.364 0.498 -0.671", "Ge 1.581 2.150 2.405", "Ge 0.113 3.664 -0.596", "F 1.174 -3.661 -0.451", "F -1.682 -1.709 -2.465", "F 0.725 -0.730 1.368", "O -2.348 -1.519 -0.203", "O 0.947 -1.856 -2.001", "O -1.094 -3.519 1.058", "H -1.507 1.563 0.295", "H 1.416 1.267 -1.263", "H 2.126 1.326 3.601", "H 2.756 2.925 1.780", "H 0.559 3.167 2.949", "H 0.662 3.983 -2.059", "H -1.382 4.151 -0.865", "H 0.618 5.012 0.079", "H -2.001 -1.621 -1.436", "H 1.083 -2.864 -1.126", "H -1.940 -0.688 0.149", "H -1.912 -2.269 0.294", "H -0.007 -1.802 -2.252", "H 1.140 -1.001 -1.541", "H -0.267 -3.650 0.543", "H -1.568 -4.363 0.999"], "intermediate 3": ["O -1.230 0.558 1.338", "Si 0.041 1.308 2.051", "O 1.277 0.293 2.360", "Ge 0.581 3.259 0.799", "Ge 2.227 -1.596 -0.191", "F -0.429 1.778 3.536", "F -1.780 -1.949 1.906", "F -2.338 -1.544 -1.973", "O -1.712 0.640 -1.346", "O 0.692 1.064 -2.416", "O -1.240 -3.056 -0.126", "H -1.572 0.646 -0.366", "H 1.614 -0.277 1.597", "H 1.702 2.941 -0.210", "H 1.080 4.368 1.743", "H -0.650 3.772 0.029", "H 3.631 -2.323 -0.417", "H 1.376 -2.923 -0.515", "H 2.142 -1.065 -1.706", "H -1.459 -0.373 1.598", "H -1.644 -2.527 -0.864", "H -2.050 -0.524 -1.686", "H -0.813 0.830 -1.745", "H 1.107 1.845 -2.015", "H 1.249 0.313 -2.123", "H -1.532 -2.454 1.005", "H -0.268 -3.005 -0.265"], "saddle 4": ["O 0.347 0.351 1.603", "Si 1.594 0.055 0.626", "O 1.333 -1.262 -0.330", "Ge 2.197 1.870 -0.788", "Ge -0.484 3.292 2.107", "F -1.012 -3.387 -2.474", "F -2.382 0.082 -1.218", "F 2.900 -0.310 1.543", "O -1.895 -0.879 0.897", "O -0.346 -1.079 -2.535", "O -0.528 -3.164 0.224", "H 0.026 1.522 1.821", "H 0.753 -2.001 -0.009", "H 0.989 2.280 -1.653", "H 2.632 3.093 0.042", "H 3.357 1.486 -1.730", "H -0.901 4.142 0.845", "H -1.713 3.603 3.048", "H 0.581 4.271 2.737", "H -2.179 -0.348 -0.256", "H -0.734 -2.390 -2.537", "H -1.088 -0.385 1.230", "H -1.549 -1.787 0.713", "H -1.099 -0.577 -2.137", "H 0.359 -1.045 -1.846", "H -0.412 -3.963 0.761", "H -0.747 -3.467 -0.684"], "the products' complex": ["O -1.397 -0.651 0.536", "Si -0.113 -1.359 1.241", "O 1.211 -0.424 1.346", "Ge 0.359 -3.528 0.375", "Ge 0.123 2.597 2.824", "F -3.358 0.014 -3.193", "F -1.368 0.164 -1.921", "F -0.587 -1.558 2.782", "O 1.011 -0.856 -2.615", "O 2.007 0.946 -0.753", "O -0.261 2.499 -1.170", "H -0.216 3.923 3.531", "H 1.530 0.112 0.554", "H 0.808 -3.446 -1.100", "H 1.492 -4.206 1.172", "H -0.886 -4.436 0.435", "H 1.433 2.761 2.037", "H -1.020 2.234 1.861", "H 0.280 1.487 3.876", "H 1.047 -1.750 -2.239", "H -2.516 0.078 -2.654", "H -1.384 -0.361 -0.418", "H 0.098 -0.539 -2.420", "H 1.805 0.288 -1.461", "H 1.286 1.611 -0.859", "H -0.746 1.693 -1.465", "H -0.636 2.707 -0.300"]}, "run_times": ["search by a learned potential (OrbMol-v2) plus a model of solvation (27 atoms): 574 s on 32 vCPUs (AMD EPYC).", "convergence of saddles, with the descents to their ends, by B3LYP-D4 in C-PCM water, in PySCF, 5 runs (27 atoms): 548 to 1,239 s each on 8 vCPUs (AMD EPYC, Intel Xeon).", "relaxation of the lowest candidates by B3LYP-D4 in C-PCM water, in PySCF, 5 runs (27 atoms): 276 to 688 s each on 8 vCPUs (AMD EPYC, Intel Xeon).", "vibrations by B3LYP-D4 in C-PCM water, in PySCF, 9 runs (27 atoms): 613 to 871 s each on 32 vCPUs (AMD EPYC, Intel Xeon).", "search by a learned potential (OrbMol-v2) plus a model of solvation, 2 runs (13 to 14 atoms): 92 to 416 s each on 16 vCPUs (AMD EPYC, Intel Xeon).", "relaxation of the lowest candidates by B3LYP-D4 in C-PCM water, in PySCF, 5 runs (2 to 14 atoms): 12 to 197 s each on 4 vCPUs (AMD EPYC, Intel Xeon).", "vibrations by B3LYP-D4 in C-PCM water, in PySCF (13 atoms): 135 s on 16 vCPUs (AMD EPYC).", "vibrations by B3LYP-D4 in C-PCM water, in PySCF, 4 runs (2 to 14 atoms): 7 to 177 s each on 4 vCPUs (AMD EPYC, Intel Xeon).", "search by a learned potential (OrbMol-v2) plus a model of solvation, 3 runs (2 to 10 atoms): 11 to 236 s each on 4 vCPUs (AMD EPYC).", "def2-TZVPD single points in PySCF, in four functionals in SMD water, and in ωB97M-V also in C-PCM and a vacuum, 9 runs (27 atoms): 527 to 725 s each on 8 vCPUs (AMD EPYC, Intel Xeon).", "def2-TZVPD single points in PySCF, in four functionals in SMD water, and in ωB97M-V also in C-PCM and a vacuum, 5 runs (2 to 14 atoms): 11 to 206 s each on 4 vCPUs (AMD EPYC)."]}